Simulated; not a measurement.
{"formula": "Fe(BF4)2", "space_group": "C2/m", "property": "lattice thermal conductivity", "of": {"temperature_K": 300}, "method": {"name": "the phonons' Boltzmann equation by relaxation times, with three-phonon and isotope scattering but none by spins, and wave-like tunnelling between branches, on forces from r²SCAN+U+rVV10", "program": "The DFT code and phono3py 4.13, with our own scripts for the force constants", "known_error": "In our tests near 300 K, some in PBEsol, crystals that were too anharmonic for this method or had imaginary modes came out at 0.3 to 4 times the measured value."}, "notes": ["The crystal is taken as perfectly ordered, and any mixing of its elements on one kind of site, as in a solid solution, would usually lower the conductivity, and greatly if their masses differ widely.", "The forces are those of the antiferromagnetic state that was calculated, at 0 K. Heat that the spins carry is left out, and so is their scattering of phonons. That scattering would lower the lattice's part, above all where the spins are disordered. In our test at 300 K, MnF₂, MnO and MnTe, and NiO and Fe₂O₃ with a U, came out at 0.7 to 1.4 times their measured conductivities, but Cr₂O₃ at 3.4 times.", "An element's sites are numbered in the order in which the structure lists them.", "Wavevectors q are in the reciprocal axes of the conventional cell.", "The remaining notes are on the crystal's structure and ground state.", "In our tests on five chlorides and bromides, the gap in r²SCAN with a U was up to 1.5 eV too narrow. We have tested no fluoride, whose gap may be several eV too narrow.", "r²SCAN+U+rVV10 can choose the wrong magnetic order, or give one to a crystal that really has none."], "caution": "Some of these results are doubtful; see the notes after them.", "structure": {"cell": {"a": 9.379, "b": 5.655, "c": 4.838, "beta": 103.61}, "sites": [["Fe", "2a", 0, 0, 0], ["B", "4i", 0.1982, 0, 0.6709], ["F", "4i", 0.1578, 0, 0.3658], ["F", "4i", 0.3454, 0, 0.7611], ["F", "8j", 0.1295, 0.1966, 0.7686]], "relaxed_in": "r²SCAN+U+rVV10 (U = 2.5 eV on Fe)", "starting_structure": "a calculated one from the Alexandria database"}, "values": {"conductivity_W_per_m_K": null}, "ground_state": {"method": "r²SCAN+U+rVV10", "program": "dft", "energy_above_hull_meV_per_atom": 27, "magnetic_order": "antiferromagnetic", "kind_of_order_is_decided_in_this_method": false}, "notes_on_the_results": {"notes": ["The conductivity isn't settled, since the fitted force constants give imaginary phonons, among them one of 16i cm⁻¹ at q = (1, 0, −1/4) (in the Brillouin zone of C2/m), moving the atoms mostly along b, with 49% of its kinetic energy on F (29% on F3 and 16% on F2) and 47% on Fe, so the crystal may be unstable at 0 K in this method, though the error from the fit or the k-points can be as large in a soft mode.", "With the imaginary modes simply left out, phono3py gives 0.83 W/(m K) at 300 K, as a mean over directions, with principal values from 0.63 to 1.2. That is by relaxation times and tunnelling, and without four-phonon scattering. It may be far off, and counts as no value. In our test in DFT, five real crystals with modes of up to 110i cm⁻¹ came out at 0.3 to 1.9 times their measured conductivities.", "Its harmonic spectrum, by frozen waves, leaves it unsettled whether any mode is imaginary. The lowest came out at 11i cm⁻¹ at q = (1, 0, −1/6).", "The remaining notes are on the crystal's structure and ground state.", "The magnetic order is undecided, since the lowest states are too close to rank with confidence.", "The gap depends on the order: in r²SCAN+U+rVV10 and on the same k-points, another state, with a net moment of 4.0 μB per formula unit, has a gap that is 0.06 eV narrower."]}, "run_times": {"this_property": ["Drawing of randomly displaced supercells: 2 s on 4 vCPUs (AMD EPYC).", "r²SCAN+U+rVV10 single point, 68 runs (spin-polarised): from 23 s (66 atoms, 4 k-points) to 4.7 min (110 atoms, 6 k-points) on 16 vCPUs, summing to 80 min.", "PBEsol+U single point, 4 runs (22 atoms, spin-polarised): from 11 s (24 k-points, light settings) to 17 s (45 k-points) on 4 vCPUs (AMD EPYC), summing to 57 s.", "PBEsol+U search for the lowest filling of the orbitals, 2 runs (22 atoms, 12 k-points, spin-polarised, light settings): 12 to 34 s each on 4 vCPUs (AMD EPYC).", "PBEsol+U relaxation, 3 runs (22 atoms, spin-polarised): from 8 s (36 k-points, 2 steps) to 32 s (45 k-points, 17 steps) on 16 vCPUs (AMD EPYC), summing to 58 s.", "PBEsol+U single point with band energies, 2 runs (22 atoms, 108 k-points, spin-polarised): 18 s (bands at 58 k-points) and 22 s (bands at 85 k-points) on 16 vCPUs (AMD EPYC).", "PBEsol+U DFPT permittivity and Born charges with their ground state (22 atoms, 36 k-points, further k-points of its own for the field's response, spin-polarised): 55 s on 16 vCPUs (AMD EPYC).", "phono3py, harmonic phonons, after a fit of force constants to given forces (11 atoms, 810 q-points): 55 s on 16 vCPUs (AMD EPYC).", "phono3py, phonon Boltzmann transport by relaxation times with three-phonon scattering, after a fit of force constants to given forces (11 atoms, 810 q-points): 6.5 min on 16 vCPUs (AMD EPYC).", "Together these used 24 vCPU-hours."]}}